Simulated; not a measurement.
{"formula": "Ca2PI", "space_group": "R-3m", "property": "large polarons", "method": {"name": "r²SCAN+rVV10, by Fröhlich's model and Feynman's solution of it, from the band masses, the Born charges and the vibrations at Γ, with the response to a field in r²SCAN", "program": "dft", "known_error": "In our tests on six simple semiconductors and halides, the electrons' coupling lay within 20% of the value that follows from measurements in five (listed by Devreese, arXiv:cond-mat/0004497) and was half of it in CuCl (whose measured phonon we took from memory), and holes, edges of d or f bands and compounds of Pb, Bi or Po weren't tested."}, "notes": ["Spin–orbit coupling is left out. Where an edge is made of the levels of I, other than s levels, it can change that carrier's mass severalfold, and the other values change with the mass.", "Masses are in electron masses, at the polar phonons' energy from each band edge, and α is the Fröhlich coupling. The model leaves out short-range forces, which can trap a carrier whatever its α.", "Here k is in the reciprocal vectors of the cell that is given.", "The remaining notes are on the crystal's structure and ground state.", "The gap in r²SCAN+rVV10 is typically 20 to 30% too narrow, by our tests."], "caution": "The crystal's structure or ground state is in some doubt; see the notes after the results.", "values": {"electron_frohlich_coupling": 1.42, "electron_polaron_binding_meV": 44, "electron_polaron_mass_m_e": 0.61, "hole_frohlich_coupling": 2.26, "hole_polaron_binding_meV": 71, "hole_polaron_mass_m_e": 2.5, "mean_longitudinal_polar_phonon_meV": 31}, "structure": {"cell": {"a": 4.28, "c": 22.096}, "sites": [["Ca", "6c", 0, 0, 0.2697], ["P", "3a", 0, 0, 0], ["I", "3b", 0, 0, 0.5]], "relaxed_in": "r²SCAN+rVV10", "starting_structure": "a measured one from the Crystallography Open Database"}, "ground_state": {"method": "r²SCAN+rVV10", "program": "dft", "energy_above_hull_meV_per_atom": 0, "magnetic_order": "none"}, "notes_on_the_results": {"notes": ["ε∞ is 5.45 and ε₀ is 11.0, and 1/ε∞ − 1/ε₀, as a mean over directions, is 0.0922. The longitudinal polar modes that screen most lie between 10 and 42 meV. One mean stands for them only roughly.", "Electrons, at the zone-boundary point k = (0, 0.5, 1): the conductivity mass is 0.45, and α uses ⟨√m⟩² = 0.50. Summed over the polar modes, α is 1.42, and with a mean phonon of 31 meV the length √(ħ/2mω) is 15.8 Å. The polaron is bound by 44.2 meV, and its mass is 0.61. With the band's anisotropy, the coupling is taken to add to the polaron's mass as α = 1.60 would in a round band. By direction and band, the masses run from about 0.32 to 1.4 or more, so one mass stands for them only roughly.", "Holes, at Γ: the conductivity mass is 1.5, and α uses ⟨√m⟩² = 1.3, over 2 bands. Summed over the polar modes, α is 2.26, and with a mean phonon of 31 meV the length √(ħ/2mω) is 9.9 Å. The polaron is bound by 71.2 meV, and its mass is 2.5. The bands' mixing, which is left out, would make the polaron heavier. By direction and band, the masses run from about 0.32 to 2.7 or more, so one mass stands for them only roughly.", "The remaining notes are on the crystal's structure and ground state.", "Learned potentials relaxed some other structures of this formula and put them higher, and DFT didn't calculate them, so one may still be lower."]}, "run_times": {"this_property": ["r²SCAN+rVV10 finite-difference Γ-point phonons with their ground state (4 atoms, 196 k-points): 12 s on 16 vCPUs (AMD EPYC).", "r²SCAN DFPT permittivity and Born charges with their ground state (4 atoms, 196 k-points, further k-points of its own for the field's response): 21 s on 4 vCPUs (AMD EPYC).", "r²SCAN+rVV10 single point with band energies, 2 runs (4 atoms, 81 k-points): 8 s (bands at 98 k-points) and 8 s (bands at 56 k-points) on 4 vCPUs (AMD EPYC).", "Together these used 5.7 vCPU-minutes."]}}